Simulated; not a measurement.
{"formula": "Ba3InGe", "space_group": "C2/m", "property": "relaxed structure and formation energy", "method": {"name": "r²SCAN", "program": "dft", "known_error": "On alloys and other crystals with few anions or none in our tests, it missed measured formation enthalpies by 0.05 eV per atom and volumes by 1.5% on average. Its competing phases and elements may have used any of our builds. Put on one zero, their energies agreed within 0.13 meV per atom in nine of ten, but about one magnetic run in fifty ended in another state."}, "notes": ["A learned potential took the relaxation's first steps, and DFT finished it. No distortion of lower symmetry was looked for, except any that an order of spins or orbitals brings, so the crystal may be unstable against one.", "The hull is built from a list of measured and predicted phases of these elements, in the same method. Most of those were relaxed by a learned potential and then loosely by DFT, which in a few left the potential's cell as it was.", "A label such as Ba1 counts that element's sites, in the structure's order.", "The formation energy is relative to bcc Ba, tetragonal In and diamond Ge.", "Our list of phases has no other structure of this formula, so none was compared."], "caution": "Some of these results are doubtful; see the notes after them.", "structure": {"cell": {"a": 16.347, "b": 5.652, "c": 8.767, "beta": 97.32}, "sites": [["Ba", "4i", 0.0354, 0, 0.3011], ["Ba", "4i", 0.2486, 0, 0.6646], ["Ba", "4i", 0.3989, 0, 0.1393], ["In", "4i", 0.1918, 0, 0.0523], ["Ge", "4i", 0.4229, 0, 0.5153]], "relaxed_in": "r²SCAN", "before_relaxation": {"source": "a calculated one from the Alexandria database", "space_group": "C2/m", "cell": {"a": 15.8, "b": 5.175, "c": 10.01, "beta": 93.24}, "sites": [["Ba", "4i", 0.0513, 0, 0.335], ["Ba", "4i", 0.2351, 0, 0.6775], ["Ba", "4i", 0.4104, 0, 0.1203], ["In", "4i", 0.1974, 0, 0.0573], ["Ge", "4i", 0.4127, 0, 0.4552]]}}, "values": {"formation_energy_eV_per_atom": -0.511, "energy_above_hull_meV_per_atom": 104, "cohesive_energy_eV_per_atom": 2.99, "band_gap_eV": 0.05, "gap_is_direct": false, "least_direct_gap_eV": 0.1, "density_g_per_cm3": 4.96, "volume_Å3_per_atom": 40.17, "magnetic_order": "none", "dimensions_of_bonding": 3, "is_polar": false, "nearest_neighbours_Å": {"Ge–Ge": 2.57, "Ba–Ge": 3.27, "Ba–In": 3.37}, "neighbours": {"Ba1": "2 Ge at 3.28 Å, 1 In at 3.57 Å and 3 Ba (2 at 3.76 and 1 at 3.81 Å)", "Ba2": "3 Ge (1 at 3.28 and 2 at 4.15 Å), 3 In (1 at 3.64 and 2 at 3.80 Å) and 4 Ba (2 at 4.04 and 2 at 4.22 Å)", "Ba3": "2 Ge at 3.27 and 3.93 Å, 3 In (1 at 3.37 and 2 at 3.52 Å) and 4 Ba (2 at 3.76 and 2 at 4.22 Å)", "In": "7 Ba at 3.37 to 3.80 Å and 2 In at 3.59 Å", "Ge": "1 Ge at 2.57 Å and 9 Ba (4 at 3.27 to 3.28 and 5 at 3.93 to 4.15 Å)"}, "lowest_mixture_of_other_formulas": [{"formula": "Ba2Ge", "space_group": "Pnma", "share_of_atoms": 0.6, "formation_energy_eV_per_atom": -0.64, "structure_is_from": "the Materials Project"}, {"formula": "BaIn", "space_group": "Cmcm", "share_of_atoms": 0.4, "formation_energy_eV_per_atom": -0.579, "structure_is_from": "the Materials Project"}], "energy_above_that_mixture_meV_per_atom": 104}, "notes_on_the_results": {"notes": ["With a gap as narrow as this crystal's, r²SCAN can put the wrong valley lowest, as it does in Ge.", "The crystal's relaxation moved far from the starting structure.", "No moments survive from a start with parallel spins.", "The band gap is indirect, from a point near k = (1, 0.42, 0) to the zone-boundary point k = (1, 0, 0). The least direct gap lies at a point near k = (0.87, 0, −0.28). Here k is in the reciprocal axes of the conventional cell.", "In r²SCAN, a gap as narrow as this crystal's is often half the real one, or less."]}, "run_times": {"relaxation_and_ground_state": ["The learned potential PET-MAD, first guess at the structure, which DFT may not use (10 atoms): 9 s on 4 vCPUs (Intel Xeon).", "r²SCAN single point, 3 runs (10 atoms): from 14 s (36 k-points, light settings) to 45 s (30 k-points, spin-polarised) on 4 vCPUs (Intel Xeon), summing to 86 s.", "r²SCAN relaxation, 4 runs (10 atoms): from 15 s (120 k-points, 2 steps) to 52 s (108 k-points, 14 steps) on 16 vCPUs (Intel Xeon), summing to 1.9 min.", "r²SCAN single point with band energies, 4 runs (10 atoms, 120 k-points): from 9 s (bands at 10 k-points) to 22 s (bands at 175 k-points) on 16 vCPUs (Intel Xeon), summing to 66 s.", "Together these used 54 vCPU-minutes."]}}